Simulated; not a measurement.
{"formula": "La2MnAgAs2O2", "space_group": "P-4m2", "property": "Bader charges", "method": {"name": "r²SCAN, with Bader's analysis of the density", "program": "our DFT code", "known_error": "In our tests on over 100 crystals, our DFT code's and VASP's mean charges of an element differed by 0.01 e in the median, and by about 0.3 e at most, in perchlorates, where our DFT code's match a calculation with all the electrons."}, "notes": ["A Bader charge is not an oxidation state: in a salt it's usually smaller, and in an alloy it also counts how the atoms share the space.", "Our own script averages the atoms' charges, and gives any maximum of the density on a bond between two like atoms of a non-metal or metalloid to those atoms.", "Electrons between the atoms, as in an electride, count as an atom's unless the density has a maximum there.", "The remaining notes are on the crystal's structure and ground state.", "r²SCAN can give a metal moments that are too large, or that the real one lacks, and can choose the wrong order."], "values": {"mean_charges_e": {"La": 2.02, "Mn": 0.89, "Ag": -0.11, "As": -1.06, "O": -1.35}, "mean_basin_volumes_Å3": {"La": 20.1, "Mn": 13.7, "Ag": 19.9, "As": 28.0, "O": 13.5}}, "structure": {"cell": {"a": 4.142, "c": 9.135}, "sites": [["La", "2g", 0, 0.5, 0.3696], ["Mn", "1a", 0, 0, 0], ["Ag", "1b", 0.5, 0.5, 0], ["As", "2g", 0, 0.5, 0.8268], ["O", "1c", 0.5, 0.5, 0.5], ["O", "1d", 0, 0, 0.5]], "relaxed_in": "r²SCAN", "starting_structure": "a calculated one from the Open Quantum Materials Database"}, "ground_state": {"method": "r²SCAN", "program": "our DFT code", "energy_above_hull_meV_per_atom": 36, "magnetic_order": "ferromagnetic"}, "run_times": {"this_property": ["Our DFT code, r²SCAN single point with Bader charges (8 atoms, 864 k-points, spin-polarised): 51 s on 16 vCPUs (AMD EPYC)."]}}